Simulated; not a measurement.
{"formula": "V4O5F7", "space_group": "P1", "property": "magnetic ordering temperature, exchange couplings and magnons", "method": {"name": "r²SCAN+U (U = 1 eV on V) fit to collinear orders' energies, with a classical Monte Carlo", "program": "The DFT code and UppASD 6.0.2", "known_error": "On oxides and fluorides with a U it was mostly too low, and came within a quarter of the measured ordering temperature for 7 of 9 in our first test but only 1 of 11 in a second, where it gave 0.1 to 2 times the measured one, and it was far too high for a ferromagnetic iodide."}, "notes": ["The couplings are from the energies of collinear orders, with the relaxed crystal held. 22 runs were made, in cells of up to 64 atoms. The k-meshes have 18 to 30 points.", "The Curie–Weiss temperature is much rougher than an ordering temperature, and can have the wrong sign where couplings compete.", "A coupling's neighbours are the number of such pairs that an atom of its first site has, on average.", "With the same couplings, quantum spins S would have mean-field and Curie–Weiss temperatures (S + 1)/S times as large as these classical ones.", "With a U the couplings and magnons may still be too strong. Classical spins order too low, which can hide that in the temperature.", "An element's sites are numbered as they come in the structure.", "The remaining notes are on the crystal's structure and ground state.", "In our tests on five chlorides and bromides, the gap in r²SCAN with a U was up to 1.5 eV too narrow. We have tested no fluoride, whose gap may be several eV too narrow.", "r²SCAN+U can choose the wrong magnetic order, or give one to a crystal that really has none.", "A U can give moments to a compound with one d electron that really has none, as it does the metal SrVO₃, and VO₂, whose ions really pair.", "With a U, an order of the d orbitals can distort a crystal far more than it really does."], "caution": "Some of these results are doubtful; see the notes after them.", "structure": {"cell": {"a": 5.102, "b": 5.274, "c": 8.933, "alpha": 73.2, "beta": 89.78, "gamma": 61.09}, "sites": [["V", "1a", 0, 0, 0], ["V", "1a", 0.204, 0.5708, 0.7537], ["V", "1a", 0.5059, 0.0668, 0.5], ["V", "1a", 0.7807, 0.517, 0.2591], ["O", "1a", 0.1322, 0.2866, 0.3465], ["O", "1a", 0.1992, 0.8127, 0.8826], ["O", "1a", 0.6217, 0.305, 0.4122], ["O", "1a", 0.8424, 0.7998, 0.0863], ["O", "1a", 0.8478, 0.7924, 0.669], ["F", "1a", 0.1613, 0.3016, 0.9323], ["F", "1a", 0.2923, 0.2707, 0.6459], ["F", "1a", 0.3179, 0.8212, 0.1682], ["F", "1a", 0.3545, 0.7752, 0.592], ["F", "1a", 0.6672, 0.3007, 0.8419], ["F", "1a", 0.6973, 0.7981, 0.3768], ["F", "1a", 0.7661, 0.3118, 0.1206]], "relaxed_in": "r²SCAN+U (U = 1 eV on V)", "starting_structure": "a calculated one from the Alexandria database"}, "values": {"neel_temperature_K": 37, "mean_field_temperature_K": 188, "curie_weiss_temperature_K": 155, "model_keeps_the_order": true, "magnon_bandwidth_meV": 200, "fastest_magnon_speed_km_per_s": 5.2, "mean_spins_with_what_they_induce_μB": {"V2": 1.0, "V4": 1.0, "V3": 1.0}, "chief_couplings": [{"pair": "V2–V3", "distance_Å": 3.51, "neighbours": 1, "spins": "parallel", "J_meV": 22.1}, {"pair": "V4–V3", "distance_Å": 3.54, "neighbours": 1, "spins": "parallel", "J_meV": 21.9}, {"pair": "V4–V3", "distance_Å": 3.54, "neighbours": 1, "spins": "parallel", "J_meV": 18.9}, {"pair": "V4–V4", "distance_Å": 5.27, "neighbours": 2, "spins": "opposed", "J_meV": -2.7}]}, "ground_state": {"method": "r²SCAN+U", "program": "dft", "energy_above_hull_meV_per_atom": 5, "magnetic_order": "antiferromagnetic"}, "notes_on_the_results": {"notes": ["They are fitted to E = −Σ J e·e over pairs of unit vectors, so a positive J favours parallel spins. There are 16 couplings, out to 5.3 Å, which take in those of longer bonds. Of the couplings, 12 are too small to tell from none, and taken as none. The fit has no separate term for 3 bonds within that reach, the shortest at 5.28 Å, so their couplings are either missing or taken in by others. The fit misses the energies by 1.3 meV per spin, where those energies span 47 meV per spin. With only 7 of the couplings it misses by 1.6, so the others may be standing in for something else, and the results are rough.", "All of one atom's couplings add up to: V2 +22.1, V4 +46.1, V3 +62.9 meV. In such a sum each counts as positive where it favours this order. In the model, parallel spins lie 1.8 meV per spin above this order, with the structure held.", "In the model this order is stable against every small turn, so no spiral, canting or other order lies lower.", "In one direction its order has next to no stiffness, since its layers or chains are hardly coupled or since couplings cancel, and a lone layer or chain of such spins never quite orders. So the Monte Carlo's figure is only an estimate: the temperature at which the order spreads across the finite sample that was simulated, or across one of its layers. Whether and where the real crystal orders would depend on its anisotropy and on quantum fluctuations, which are left out.", "The magnons are from linear spin-wave theory without anisotropy. The long waves' speed in the slowest direction couldn't be settled.", "The remaining notes are on the crystal's structure and ground state.", "The crystal's relaxation began in space group C2 with 16 atoms in the primitive cell, and didn't keep that symmetry."]}, "run_times": {"this_property": ["r²SCAN+U single point, 22 runs (spin-polarised): from 23 s (32 atoms, 30 k-points) to 2.4 min (64 atoms, 3×3×3 k-mesh) on 16 vCPUs (Intel Xeon), summing to 29 min.", "UppASD, classical Heisenberg Monte Carlo temperature scan with the model's ground state and spin waves (6 spins and 8 couplings per cell, supercells of some thousands of spins): 26 s on 16 vCPUs (AMD EPYC).", "Together these used 7.8 vCPU-hours."]}}